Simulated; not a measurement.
{"formula": "B4C", "space_group": "Cm", "property": "a dopant's or impurity's charge states, levels and formation energy", "of": {"defect": "interstitial Fe"}, "series": ["Guests between the atoms in B4C (Cm)", "Fe between the atoms in different crystals"], "results": {"r²SCAN": {"method": {"name": "r²SCAN supercell at one k-point, searched from several starting structures in PBEsol, corrected for its size, and set against HSE06's band edges, with the energies of the states that are stable or nearly so from a larger supercell of 315 atoms", "program": "VASP 6.6.1 for the supercells and the alignment of the band edges, and our DFT code for the host's permittivities, gap in HSE06 and competing phases, with our own scripts for the search, the relaxations and the size correction", "known_error": "As it's run here, against 10 measured levels of interstitials (all in Si or Ge), this method was 0.08 eV off on average, or 7% of the gap (18% at worst), where guessing mid-gap is 27% off. Any that it didn't find in the gap (2) count as at its edge. That passed our mark. The tests of the method as it's run here weren't blind: the calculation, and our rules for which values count, were refined after results on those cases had been seen, though nothing was fitted to them. Formation energies were checked only for 8 interstitial 3d metals in Si, and were 0.43 eV (16%) from measured ones on average, and mostly too low.", "formation_energies": "They are VASP's, all lowered by 0.08 eV, which is our DFT code's difference from it on single points at a charge of 0, each with its own elements. That is because VASP's PAW files here are lighter."}, "values": {"host_band_gap_in_HSE06_eV": 3.8, "stable_charges": [2, 1, 0, -1, -2], "transition_levels": [{"charges": "+2/+1", "above_valence_band_eV": 0.42, "below_conduction_band_eV": 3.38}, {"charges": "+1/0", "above_valence_band_eV": 1.83, "below_conduction_band_eV": 1.97}, {"charges": "0/-1", "above_valence_band_eV": 2.82, "below_conduction_band_eV": 0.98}, {"charges": "-1/-2", "above_valence_band_eV": 3.49, "below_conduction_band_eV": 0.31}], "formation_energy_with_fermi_level_at_valence_band_top_eV": {"+3": 2.49, "+2": 1.94, "+1": 2.36, "0": 4.19, "-1": 7.01, "-2": 10.5, "-3": 14.86}, "formation_energy_with_fermi_level_in_mid_gap_eV": 4.19, "growth_for_these_energies": {"favours_the_defect": "most", "chemical_potentials_from_elements_at_0_K_eV": {"Fe": -0.38}, "in_equilibrium_with": ["elemental C", "solid FeB from the Materials Project"]}, "unpaired_electrons": {"+2": null, "+1": 3, "0": 2, "-1": 1, "-2": 0}}, "bader_charges": {"method": "Bader's partition of r²SCAN's density in our DFT code, on VASP's structures and spins, in units of e. They are usually much smaller than formal charges.", "by_the_cell's_charge": {"+2": {"guest": 0.89, "nearest_neighbours": [{"element": "B", "count": 9, "mean_charge": 0.42, "in_the_perfect_crystal": 0.6}, {"element": "C", "count": 2, "mean_charge": -2.57, "in_the_perfect_crystal": -2.64}]}, "+1": {"guest": 0.64, "nearest_neighbours": [{"element": "B", "count": 9, "mean_charge": 0.43, "in_the_perfect_crystal": 0.6}, {"element": "C", "count": 2, "mean_charge": -2.58, "in_the_perfect_crystal": -2.64}]}, "0": {"guest": 0.4, "nearest_neighbours": [{"element": "B", "count": 9, "mean_charge": 0.44, "in_the_perfect_crystal": 0.6}, {"element": "C", "count": 2, "mean_charge": -2.56, "in_the_perfect_crystal": -2.64}]}, "−1": {"guest": 0.29, "nearest_neighbours": [{"element": "B", "count": 9, "mean_charge": 0.47, "in_the_perfect_crystal": 0.6}, {"element": "C", "count": 2, "mean_charge": -2.56, "in_the_perfect_crystal": -2.64}]}, "−2": {"guest": 0.21, "nearest_neighbours": [{"element": "B", "count": 10, "mean_charge": 0.46, "in_the_perfect_crystal": 0.63}, {"element": "C", "count": 1, "mean_charge": -2.68, "in_the_perfect_crystal": -2.66}]}}}, "second_code": {"method": "Our DFT code repeated the stable states in r²SCAN as single points on VASP's structures and spins, with its own PAW files and its own energies of the elements. It then searched each for a lower electronic state, with the spin free and the atoms held. The structures, the band edges, any change in a larger supercell and any hydrogen-like estimate are taken from the first calculation, so those aren't checked.", "levels_above_valence_band": {"(+2/+1)": {"VASP_eV": 0.42, "dft_eV": 0.43, "difference_as_percent_of_the_gap": 0.2}, "(+1/0)": {"VASP_eV": 1.83, "dft_eV": 1.81, "difference_as_percent_of_the_gap": -0.5}, "(0/−1)": {"VASP_eV": 2.82, "dft_eV": 2.81, "difference_as_percent_of_the_gap": -0.2}, "(−1/−2)": {"VASP_eV": 3.49, "dft_eV": 3.46, "difference_as_percent_of_the_gap": -0.6}}, "formation_energy_from_the_elements_in_mid_gap": {"VASP_eV": 3.89, "dft_eV": 3.81, "difference_as_percent": -2.0}, "search_by_charge": {"+2": "It found no state more than 0.05 eV lower.", "+1": "It found no state more than 0.05 eV lower.", "0": "It found no state more than 0.05 eV lower.", "−1": "It found no state more than 0.05 eV lower.", "−2": "It found no state more than 0.05 eV lower."}}, "g0w0": {"method": "Our DFT code ran G₀W₀ from r²SCAN, without spin–orbit coupling, on the host's own cell, with a k-mesh of 4×4×4, and on the defect's closed shells, with the supercell's 120 sites and one k-point. A closed shell's quasiparticle gives the level with the atoms held, and our own code corrects that for the cell's size, taking its charge as a point. VASP's energy of the relaxation that follows is added where an electron leaves, and subtracted where one arrives. A level that takes several electrons at once is the mean of its steps. These levels weren't converged in the cell's size or checked against measurements, and a d or f level can depend strongly on the functional from which G₀W₀ starts.", "host's_gap_eV": 4.06, "levels": {"(−1/−2)": {"r²SCAN's_level_as_percent_of_HSE06's_gap": 92, "G₀W₀'s_level_above_its_valence_band_eV": 3.53, "as_percent_of_its_gap": 87, "steps": [{"from_charge": -2, "to_charge": -1, "G₀W₀'s_level_with_the_atoms_held_eV": 2.87, "r²SCAN's_relaxation_energy_eV": 0.57, "change_in_a_larger_supercell_eV": 0.09}]}}}}, "HSE06": {"method": {"name": "HSE06 supercell at one k-point, with the atoms relaxed from where r²SCAN left them after a search in PBEsol, and corrected for its size, with r²SCAN's changes of energy in a larger supercell of 315 atoms", "program": "Our DFT code, after the semilocal runs in VASP 6.6.1, with our own scripts for the search, the relaxations and the size correction", "known_error": "As it's run here, against 9 measured levels of interstitials (all in Si or Ge), this method was 0.13 eV off on average, or 12% of the gap (28% at worst), where guessing mid-gap is 26% off. Any that it didn't find in the gap (2) count as at its edge. That missed our pass mark, since it lacked over a fifth of the levels. It gave no value for 1 more. The tests of the method as it's run here weren't blind: the calculation, and our rules for which values count, were refined after results on those cases had been seen, though nothing was fitted to them."}, "values": {"host_band_gap_eV": 3.81, "stable_charges": [2, 1, 0, -1, -2], "transition_levels": [{"charges": "+2/+1", "above_valence_band_eV": 0.51, "below_conduction_band_eV": 3.3}, {"charges": "+1/0", "above_valence_band_eV": 1.99, "below_conduction_band_eV": 1.81}, {"charges": "0/-1", "above_valence_band_eV": 3.02, "below_conduction_band_eV": 0.79}, {"charges": "-1/-2", "above_valence_band_eV": 3.71, "below_conduction_band_eV": 0.09}], "capture_of_a_carrier": {"charge_before": 0, "captures": "hole", "zero_phonon_line_eV": 1.99, "relaxation_energy_eV": 0.4, "mean_phonon_energy_meV": 69, "huang_rhys_factor": 5.8, "classical_barrier_to_nonradiative_capture_eV": 1.56, "emission_peak_if_radiative_eV": 1.59, "emission_width_at_300_K_eV": 0.42}}}, "DD-RSH-CAM": {"method": {"name": "DD-RSH-CAM supercell at one k-point, with the atoms relaxed from where r²SCAN left them after a search in PBEsol, and corrected for its size, with r²SCAN's changes of energy in a larger supercell of 315 atoms", "program": "Our DFT code, after the semilocal runs in VASP 6.6.1, with our own scripts for the search, the relaxations and the size correction", "known_error": "As it's run here, against 9 measured levels of interstitials (all in Si or Ge), this method was 0.23 eV off on average, or 20% of the gap (54% at worst), and mostly too high, where guessing mid-gap is 26% off. Any that it didn't find in the gap (2) count as at its edge. That missed our pass mark, since it lacked over a fifth of the levels. It gave no value for 1 more. The tests of the method as it's run here weren't blind: the calculation, and our rules for which values count, were refined after results on those cases had been seen, though nothing was fitted to them."}, "values": {"host_band_gap_eV": 4.02, "stable_charges": [2, 1, 0, -1], "transition_levels": [{"charges": "+2/+1", "above_valence_band_eV": 1.17, "below_conduction_band_eV": 2.84}, {"charges": "+1/0", "above_valence_band_eV": 2.64, "below_conduction_band_eV": 1.37}, {"charges": "0/-1", "above_valence_band_eV": 3.53, "below_conduction_band_eV": 0.49}], "capture_of_a_carrier": {"charge_before": 0, "captures": "hole", "zero_phonon_line_eV": 2.64, "relaxation_energy_eV": 0.47, "mean_phonon_energy_meV": 64, "huang_rhys_factor": 7.3, "classical_barrier_to_nonradiative_capture_eV": 2.49, "emission_peak_if_radiative_eV": 2.17, "emission_width_at_300_K_eV": 0.45}}}}, "formation_energy_from_the_elements_in_mid_gap": {"about": "The guest comes from its element at 0 K, and any atom that it replaces returns to its own, so no compound limits their chemical potentials. The Fermi level is in the middle of HSE06's gap, and each method has its own lowest charge there. The elements have r²SCAN's structures and magnetic orders in each method, but for weak moments and moves worth under 0.05 eV, and any change that r²SCAN found in a larger supercell is added in each. Unless it's noted otherwise, the r²SCAN and rev-vdW-DF2 values are VASP's, shifted by our DFT code's difference from it on single points in r²SCAN. The HSE06 value comes from the same code and supercells as its levels, with no dispersion forces. The rev-vdW-DF2 value comes from single points in VASP on r²SCAN's structures and spins, at each charge within 0.5 eV of the lowest in r²SCAN. HSE06's and rev-vdW-DF2's formation energies haven't been checked against measurements. The charge in mid-gap is 0 in r²SCAN, +1 in HSE06, 0 in rev-vdW-DF2. HSE06's value rests on elemental Fe, and a hybrid is poorly suited to a magnetic metal.", "r²SCAN": {"program": "VASP, shifted towards our DFT code", "charge": 0, "energy_eV": 3.81}, "HSE06": {"program": "our DFT code", "charge": 1, "energy_eV": 3.71, "by_charge_with_fermi_level_at_valence_band_top_eV": {"+2": 1.3, "+1": 1.81, "0": 3.8, "−1": 6.82, "−2": 10.53}}, "rev-vdW-DF2": {"program": "VASP, shifted towards our DFT code", "charge": 0, "energy_eV": 3.54}, "agreement": {"on_the_sign": "they agree", "spread_eV": 0.27, "spread_as_percent_of_the_mean_size": 7}}, "explaining_quantities": {"about": "These are for the first supercell, and the charges that came out stable, except those whose energy is only an estimate. Each functional relaxes from the last one's structure, and stops once it's predicted to gain under 8 meV more (16 in r²SCAN, after its first step), so distances may be a few hundredths of an Å off its own minimum, or still the last one's. One k-point can split bonds that should be equal, by as much as 6% for a soft centre in a narrow gap, and so a splitting of that size doesn't show a real distortion. A guest's move off its site may be false too. Orbitals are Kohn–Sham ones at the supercell's one k-point, which misses the band edges, and count from that functional's own valence-band top with no correction for the cell's charge, so they aren't transition levels. The nearest atoms needn't all be bonded.", "host_band_edges_on_r²SCAN's_structure_with_the_mean_potentials_aligned": {"r²SCAN": {"valence_band_top_eV": 0.0, "conduction_band_bottom_eV": 3.24}, "HSE06": {"valence_band_top_eV": -0.43, "conduction_band_bottom_eV": 3.37}}, "host_static_permittivity_in_r²SCAN_principal_values": [7.3, 8.0, 8.2], "r²SCAN": {"moments_and_shares": "within VASP's atomic spheres", "by_charge": {"+2": {"is_settled": false, "nearest_atoms_Å": {"B": [2.02, 2.02, 2.04, 2.04, 2.11, 2.11, 2.12, 2.12, 2.4], "C": [2.05, 2.18]}, "largest_move_of_a_host_atom_Å": 0.18, "the_cell's_moment_μB": 4, "moment_on_the_guest_μB": 2.81, "highest_filled_orbital": {"eV": 0.09, "percent_on_the_guest": 66}, "lowest_empty_orbital": {"eV": 0.69, "percent_on_the_guest": 66}}, "+1": {"nearest_atoms_Å": {"B": [2.01, 2.01, 2.02, 2.02, 2.11, 2.12, 2.12, 2.12, 2.13], "C": [2.05, 2.2]}, "largest_move_of_a_host_atom_Å": 0.12, "the_cell's_moment_μB": 3, "moment_on_the_guest_μB": 2.19, "highest_filled_orbital": {"eV": 0.47, "percent_on_the_guest": 70}, "lowest_empty_orbital": {"eV": 1.92, "percent_on_the_guest": 57}}, "0": {"nearest_atoms_Å": {"B": [1.94, 1.99, 2.0, 2.02, 2.02, 2.09, 2.09, 2.1, 2.11], "C": [2.07, 2.17]}, "largest_move_of_a_host_atom_Å": 0.3, "the_cell's_moment_μB": 2, "moment_on_the_guest_μB": 1.58, "highest_filled_orbital": {"eV": 1.4, "percent_on_the_guest": 60}, "lowest_empty_orbital": {"eV": 2.45, "percent_on_the_guest": 50}}, "-1": {"nearest_atoms_Å": {"B": [1.91, 2.02, 2.02, 2.03, 2.03, 2.08, 2.08, 2.09, 2.09], "C": [2.07, 2.18]}, "largest_move_of_a_host_atom_Å": 0.33, "the_cell's_moment_μB": 1, "moment_on_the_guest_μB": 1.02, "highest_filled_orbital": {"eV": 1.92, "percent_on_the_guest": 55}, "lowest_empty_orbital": {"eV": 2.94, "percent_on_the_guest": 65}}, "-2": {"nearest_atoms_Å": {"B": [1.94, 1.96, 1.96, 2.03, 2.04, 2.17, 2.18, 2.2, 2.24, 2.24], "C": [2.08]}, "largest_move_of_a_host_atom_Å": 0.49, "the_cell's_moment_μB": 0, "highest_filled_orbital": {"eV": 1.63, "percent_on_the_guest": 70}, "lowest_empty_orbital": {"eV": 3.1, "percent_on_the_guest": 20}}}}, "HSE06": {"moments_and_shares": "Hirshfeld's and Voronoi's, in our DFT code", "by_charge": {"+2": {"nearest_atoms_Å": {"B": [2.02, 2.03, 2.04, 2.05, 2.12, 2.13, 2.13, 2.13, 2.43], "C": [2.05, 2.17]}, "largest_move_of_a_host_atom_Å": 0.21, "the_cell's_moment_μB": 4, "moment_on_the_guest_μB": 2.96, "highest_filled_orbital": {"eV": -0.36, "percent_on_the_guest": 13}, "lowest_empty_orbital": {"eV": 1.86, "percent_on_the_guest": 51}}, "+1": {"nearest_atoms_Å": {"B": [2.01, 2.02, 2.02, 2.02, 2.12, 2.12, 2.12, 2.12, 2.2], "C": [2.05, 2.19]}, "largest_move_of_a_host_atom_Å": 0.12, "the_cell's_moment_μB": 3, "moment_on_the_guest_μB": 2.27, "highest_filled_orbital": {"eV": 0.34, "percent_on_the_guest": 47}, "lowest_empty_orbital": {"eV": 3.11, "percent_on_the_guest": 29}}, "0": {"nearest_atoms_Å": {"B": [1.92, 2.0, 2.0, 2.02, 2.03, 2.09, 2.09, 2.1, 2.1], "C": [2.06, 2.18]}, "largest_move_of_a_host_atom_Å": 0.33, "the_cell's_moment_μB": 2, "moment_on_the_guest_μB": 1.66, "highest_filled_orbital": {"eV": 1.31, "percent_on_the_guest": 41}, "lowest_empty_orbital": {"eV": 3.41, "percent_on_the_guest": 24}}, "-1": {"nearest_atoms_Å": {"B": [1.89, 2.02, 2.02, 2.03, 2.03, 2.07, 2.07, 2.08, 2.08], "C": [2.05, 2.18]}, "largest_move_of_a_host_atom_Å": 0.37, "the_cell's_moment_μB": 1, "moment_on_the_guest_μB": 1.08, "highest_filled_orbital": {"eV": 2.05, "percent_on_the_guest": 33}, "lowest_empty_orbital": {"eV": 3.97, "percent_on_the_guest": 6}}, "-2": {"nearest_atoms_Å": {"B": [1.92, 1.96, 1.96, 2.03, 2.04, 2.16, 2.17, 2.19, 2.22, 2.23], "C": [2.07]}, "largest_move_of_a_host_atom_Å": 0.49, "the_cell's_moment_μB": 0, "highest_filled_orbital": {"eV": 1.34, "percent_on_the_guest": 54}, "lowest_empty_orbital": {"eV": 3.73, "percent_on_the_guest": 10}}}}, "DD-RSH-CAM": {"moments_and_shares": "Hirshfeld's and Voronoi's, in our DFT code", "by_charge": {"+2": {"nearest_atoms_Å": {"B": [2.03, 2.03, 2.05, 2.06, 2.13, 2.14, 2.14, 2.15, 2.45], "C": [2.06, 2.19]}, "largest_move_of_a_host_atom_Å": 0.23, "the_cell's_moment_μB": 4, "moment_on_the_guest_μB": 3.23, "highest_filled_orbital": {"eV": -0.51, "percent_on_the_guest": 2}, "lowest_empty_orbital": {"eV": 2.8, "percent_on_the_guest": 40}}, "+1": {"nearest_atoms_Å": {"B": [2.02, 2.02, 2.02, 2.02, 2.11, 2.12, 2.13, 2.13, 2.32], "C": [2.06, 2.2]}, "largest_move_of_a_host_atom_Å": 0.13, "the_cell's_moment_μB": 3, "moment_on_the_guest_μB": 2.55, "highest_filled_orbital": {"eV": 0.59, "percent_on_the_guest": 48}, "lowest_empty_orbital": {"eV": 3.77, "percent_on_the_guest": 14}}, "0": {"nearest_atoms_Å": {"B": [1.96, 2.0, 2.0, 2.02, 2.03, 2.11, 2.11, 2.12, 2.12], "C": [2.05, 2.22]}, "largest_move_of_a_host_atom_Å": 0.32, "the_cell's_moment_μB": 2, "moment_on_the_guest_μB": 2.13, "highest_filled_orbital": {"eV": 1.64, "percent_on_the_guest": 33}, "lowest_empty_orbital": {"eV": 3.95, "percent_on_the_guest": 12}}, "-1": {"nearest_atoms_Å": {"B": [1.93, 2.02, 2.02, 2.04, 2.04, 2.09, 2.09, 2.1, 2.1], "C": [2.05, 2.21]}, "largest_move_of_a_host_atom_Å": 0.34, "the_cell's_moment_μB": 1, "moment_on_the_guest_μB": 1.86, "highest_filled_orbital": {"eV": 2.61, "percent_on_the_guest": 20}, "lowest_empty_orbital": {"eV": 4.18, "percent_on_the_guest": 1}}}}}, "structure": {"host": {"relaxed_in": "r²SCAN", "relaxed_by": "our DFT code", "cell": {"a": 8.752, "b": 5.594, "c": 5.045, "beta": 118.81}, "sites": [["B", "2a", 0, 0, 0], ["B", "2a", 0.1853, 0, 0.6569], ["B", "2a", 0.3835, 0, 0.6313], ["B", "2a", 0.694, 0, 0.8085], ["B", "4b", 0.0249, 0.1624, 0.324], ["B", "4b", 0.1327, 0.2567, 0.1186], ["B", "4b", 0.251, 0.2543, 0.5142], ["B", "4b", 0.3567, 0.1609, 0.3041], ["C", "2a", 0.1965, 0, 0.9944], ["C", "2a", 0.5729, 0, 0.9234], ["C", "2a", 0.8176, 0, 0.701]], "starting_structure": "a calculated one from the Alexandria database"}, "defect_in_r²SCAN": {"supercell_vectors_Å": [[-4.862, 0.0, 8.841], [-8.752, -5.594, 0.0], [8.752, -5.594, 0.0]], "the_16_nearest_atoms_from_the_guest_by_charge_Å": {"+2, not settled": [["B", 1.77, -0.96, 0.06], ["B", 1.77, 0.97, 0.06], ["B", 0.27, -2.02, -0.05], ["B", 0.27, 2.02, -0.04], ["C", -1.07, 0.01, 1.75], ["B", -1.24, -1.43, 0.93], ["B", -1.23, 1.44, 0.93], ["B", -1.29, 1.42, -0.9], ["B", -1.3, -1.42, -0.9], ["C", -1.28, 0.0, -1.76], ["B", 0.03, 0.0, -2.4], ["B", 2.3, 0.0, -1.4], ["B", 2.32, 0.0, 1.56], ["C", 1.42, 0.0, -2.7], ["B", -0.18, 0.0, 3.06], ["B", -0.32, -2.83, 1.43]], "+1": [["B", 1.77, -0.95, 0.06], ["B", 1.77, 0.96, 0.06], ["B", 0.25, -2.0, -0.05], ["B", 0.25, 2.0, -0.05], ["C", -1.08, 0.0, 1.75], ["B", -1.26, -1.43, 0.93], ["B", -1.26, 1.43, 0.93], ["B", -1.33, -1.39, -0.88], ["B", -1.33, 1.4, -0.88], ["B", 0.06, 0.0, -2.13], ["C", -1.35, 0.0, -1.74], ["B", 2.29, 0.0, -1.41], ["B", 2.31, 0.0, 1.55], ["C", 1.38, 0.0, -2.71], ["B", -0.19, 0.0, 3.06], ["B", -0.34, -2.83, 1.43]], "0": [["B", 0.17, 0.0, -1.93], ["B", 0.28, 1.97, -0.03], ["B", 0.28, -1.98, -0.03], ["B", 1.79, -0.93, 0.06], ["B", 1.79, 0.93, 0.06], ["C", -1.04, 0.0, 1.79], ["B", -1.31, 1.38, -0.86], ["B", -1.31, -1.38, -0.86], ["B", -1.23, 1.42, 0.95], ["B", -1.23, -1.42, 0.95], ["C", -1.31, 0.0, -1.73], ["B", 2.37, 0.0, -1.42], ["B", 2.34, 0.0, 1.56], ["C", 1.43, 0.0, -2.69], ["B", -0.16, 0.0, 3.09], ["C", -0.4, 2.82, -1.39]], "-1": [["B", 0.17, 0.0, -1.9], ["B", 1.74, 1.02, 0.06], ["B", 1.74, -1.02, 0.06], ["B", 0.31, -2.0, -0.03], ["B", 0.3, 2.01, -0.03], ["C", -1.05, 0.0, 1.78], ["B", -1.31, -1.37, -0.86], ["B", -1.3, 1.38, -0.86], ["B", -1.22, -1.41, 0.93], ["B", -1.22, 1.41, 0.93], ["C", -1.32, 0.0, -1.74], ["B", 2.3, 0.0, -1.4], ["B", 2.29, 0.0, 1.53], ["C", 1.41, 0.0, -2.7], ["B", -0.17, 0.0, 3.09], ["C", -0.42, -2.83, -1.4]], "-2": [["B", -0.14, 0.0, -1.93], ["B", 1.5, 1.26, 0.1], ["B", 1.5, -1.25, 0.11], ["B", 0.01, -2.03, -0.12], ["B", 0.01, 2.04, -0.12], ["C", -1.27, 0.01, 1.65], ["B", -1.47, -1.39, 0.8], ["B", -1.46, 1.4, 0.8], ["B", 1.74, 0.0, -1.34], ["B", -1.54, -1.3, -0.98], ["B", -1.54, 1.31, -0.98], ["B", 1.98, 0.0, 1.41], ["C", -1.64, 0.01, -1.9], ["C", 1.09, 0.01, -2.78], ["B", -0.42, 0.0, 2.97], ["B", -0.63, -2.84, 1.34]]}}}, "notes": {"on all the methods": ["Charges from +4 to −4 were calculated, in a supercell of 120 atoms whose images lie 10.1 Å apart. There, at one mean-value k-point, away from Γ, VASP relaxed 143 defect structures with PBEsol, and then, with r²SCAN, the best at each charge that the defect held. A relaxation stops, often at its first step in the second functional, once it is predicted to gain under 4 meV more in the first or 8 meV in the second (16 after its first step), and that gain is counted. One that runs out of steps may have up to 50 meV left. The size correction (after Kumagai and Oba) uses a static permittivity of 7.3 to 8.2 by axis. Of the structures in PBEsol, 60 began from random places, at charges of +2, +1, 0, −1 and −2. Where PBEsol left other forms near the best there, the lowest few were relaxed in r²SCAN too. Last, six in PBEsol began from the best structure of a nearby charge. That stage found no clearly lower state that is counted.", "Only its likeliest places and some random ones were calculated, so a lower one may have been missed.", "A guest that takes a host atom's site, and leaves that atom between the others, can count as this defect too, but the search often misses such forms. The values aren't compared with those of the two as separate defects, which may cost less.", "Only the nearest neighbours are listed, so longer bonds may be left out.", "Every value leaves out spin–orbit coupling, which in r²SCAN hardly changes the host's gap.", "The host was relaxed with its symmetry kept. On a coarser k-mesh that both codes took, VASP's gap with the supercell's PAW files differs from our DFT code's in HSE06 by −0.003 eV (−0.1%), and in DD-RSH-CAM by −0.001 eV (+0.0%).", "DD-RSH-CAM's share of exact exchange comes from the electronic permittivity in r²SCAN, and wasn't made self-consistent. Fitted to the screening in the random-phase approximation on r²SCAN's bands, its inverse range is 1.51 Å⁻¹.", "The search can still miss a lower structure. In 91 settled defects of a random sample, twelve further random starting structures at each charge that they held lowered the least energy at some Fermi level by over 0.1 eV in 11, in r²SCAN's first supercell. The median of those falls was 0.4 eV (17% of the gap), and the largest 1.9 eV. Counting unstable charges too, 27 of 424 states fell by over 0.1 eV. This record's values include no such further random structures.", "To scale any error here, 0.1 eV is 2.6% of this crystal's gap in HSE06. The tests and other runs of ours that the methods' notes cite mostly used earlier builds of the programs."], "on r²SCAN": ["Aligned by the mean electrostatic potential, HSE06's valence-band top lies 0.43 eV below r²SCAN's, and its conduction-band bottom 0.13 eV above r²SCAN's, whose gap is 3.24 eV with the supercell's settings. Unless it is said below, a deep level stays put while those edges move, so its depth changes by that edge's shift.", "With r²SCAN, VASP also relaxed the states that are stable or nearly so in a larger supercell, of 315 atoms whose images lie 13.3 Å apart, and corrected them likewise. That changed their energies by −0.05 eV at +2, −0.06 eV at +1, −0.06 eV at 0, −0.07 eV at −1 and +0.02 eV at −2. The results include those changes, while the structures and the relaxation that follows a capture are the first cell's. Any other charge takes the change of the nearest one that was repeated. Counting from the valence-band top, the first cell alone gave (+2/+1) at 0.42 eV; (+1/0) at 1.83 eV; (0/−1) at 2.83 eV; (−1/−2) at 3.40 eV.", "At a charge of +2, with four unpaired electrons and 78% of the atoms' spin on one Fe, it has 9 B at 2.02 to 2.40 Å and 2 C at 2.05 to 2.18 Å. At a charge of +1, with three unpaired electrons and 79% of the atoms' spin on one Fe, it has 9 B at 2.01 to 2.13 Å and 2 C at 2.05 to 2.20 Å. At a charge of 0, with two unpaired electrons and 79% of the atoms' spin on one Fe, it has 9 B at 1.94 to 2.11 Å and 2 C at 2.07 to 2.17 Å. At a charge of −1, with one unpaired electron and 78% of the atoms' spin on one Fe, it has 9 B at 1.91 to 2.09 Å and 2 C at 2.07 to 2.18 Å. At a charge of −2, it has 10 B at 1.94 to 2.24 Å and 1 C at 2.08 Å.", "From its element at 0 K, whatever else that would form, it costs 0.38 eV less.", "Of that relaxation, 0.04 eV is the correction for the cell's size, mostly for the ions' polarisation beyond it. The motion and its forces are only those within the cell. By the forces that set off that motion, the phonons' mean energy is 68 meV, and so the Huang–Rhys factor is 4.7. That makes the band 0.34 eV wide at half its height in the cold, and 0.37 eV at 300 K. The two states' parabolas cross 2.1 eV up, which is the classical barrier to capture without light. Any error in HSE06's gap passes into these energies. Stiff modes rule the phonons' mean energy, so the Huang–Rhys factor is a lower bound. This isn't the light of a transition within Fe's own d or f shells, which wasn't calculated. In our tests of an earlier version of this method in GaN, emission peaks were 0.15 to 0.9 eV too low, or 4 to 26% of its gap.", "Where Fe has a partly filled d or f shell, its levels are less sure, since r²SCAN misplaces such a shell. The spin isn't settled, since in the first supercell, with two unpaired electrons the charge of +2 lies only about 0.15 eV higher than with four.", "With the Fermi level at the valence-band top, the formation energy is 3.97 eV at a charge of +4 and 19.68 eV at −4. By these runs those charges are never stable, and in a larger cell the defect may not keep them.", "At a charge of +3, where it isn't stable, the last carriers may be the band's own, which only so small a cell holds near the defect. The size correction reaches 2.7 eV in the first supercell, so the energy at a charge of +3 is less sure. The level (+2/+1) lies inside r²SCAN's own valence band, and would leave the gap if it moved with that edge to HSE06's. HSE06 often makes so wide a gap too narrow, by a few tenths of an eV or, in the widest, by over 2 eV, so levels may lie further from one edge or both than is given, and one just inside the true gap may be missed. The edges' error also passes into the formation energies of charged states, and of those with a shallow or localised carrier.", "The chemical potentials rest on energies at 0 K in r²SCAN, by our DFT code, of the elements, the host and any competing phases, each relaxed within its symmetry and searched for lower magnetic states in small cells. Those phases were picked from lists of known and predicted crystals by earlier calculations and learned potentials' estimates, so one may have been missed. Unmeasured cells that seem to be only the host with a little of the guest weren't counted."], "on HSE06": ["Our DFT code then relaxed the perfect cell and ten of the defect's structures in HSE06, on the same lattice. The perfect cell's atoms hardly moved. The valence-band top and the gap of 3.81 eV are HSE06's by our DFT code for the crystal's own cell, whose atoms were relaxed likewise, but on a k-mesh and with its symmetry kept. That widened the gap by 0.01 eV.", "At each structure's end our DFT code searched for a lower electronic state, with the net spin free. The atoms were held in that search, so it can miss a state that is lower only once they have moved. At a charge of +4 it found a state 0.29 eV lower, with a net moment of 4.0 μB, which isn't counted, since a carrier is in a band or a wide orbital there, which gains too much by exchange with itself in so small a cell.", "With r²SCAN, VASP also relaxed the states that are stable or nearly so in a larger supercell, of 315 atoms whose images lie 13.3 Å apart, and corrected them likewise. That changed their energies by −0.05 eV at +2, −0.06 eV at +1, −0.06 eV at 0, −0.07 eV at −1 and +0.02 eV at −2. HSE06 wasn't run in that cell, and its energies at those charges are given the same changes. Any other charge takes the change of the nearest one that was repeated.", "As the Fermi level rises through the gap, the defect's charge goes from +2 to +1, then 0, then −1, then −2. (+2/+1) lies 0.51 eV above the valence-band top and 3.30 eV below the conduction-band bottom. (+1/0) lies 1.99 eV above the valence-band top and 1.81 eV below the conduction-band bottom. (0/−1) lies 3.02 eV above the valence-band top and 0.79 eV below the conduction-band bottom. (−1/−2) lies 3.71 eV above the valence-band top and 0.09 eV below the conduction-band bottom.", "Counting from the valence-band top, the study from r²SCAN's energies, in HSE06's gap of 3.80 eV on r²SCAN's structure, has (+2/+1) at 0.42 eV; (+1/0) at 1.83 eV; (0/−1) at 2.82 eV; (−1/−2) at 3.49 eV.", "At a charge of +2, with four unpaired electrons and 74% of the atoms' spin on one Fe, it has 9 B at 2.02 to 2.43 Å and 2 C at 2.05 to 2.17 Å. At a charge of +1, with three unpaired electrons and 76% of the atoms' spin on one Fe, it has 9 B at 2.01 to 2.20 Å and 2 C at 2.05 to 2.19 Å. At a charge of 0, with two unpaired electrons and 77% of the atoms' spin on one Fe, it has 9 B at 1.92 to 2.10 Å and 2 C at 2.06 to 2.18 Å. At a charge of −1, with one unpaired electron and 80% of the atoms' spin on one Fe, it has 9 B at 1.89 to 2.08 Å and 2 C at 2.05 to 2.18 Å. At a charge of −2, it has 10 B at 1.92 to 2.23 Å and 1 C at 2.07 Å.", "The defect's own relaxation in HSE06 gained 0.03 eV at +4, 0.01 eV at +3, 0.02 eV at +2, 0.04 eV at +1, 0.01 eV at 0, 0.01 eV at −1, 0.02 eV at −2, 0.03 eV at −3 and 0.03 eV at −4.", "At a charge of 0 the defect can capture a hole from the valence-band top, which frees 1.99 eV. The atoms then move, by 1.1 amu^½ Å in mass-weighted distance, and give 0.40 eV to phonons, so the emission peaks at 1.59 eV. Of that relaxation, 0.05 eV is the correction for the cell's size, mostly for the ions' polarisation beyond it. The motion and its forces are only those within the cell. By the forces that set off that motion, the phonons' mean energy is 69 meV, and so the Huang–Rhys factor is 5.8. That makes the band 0.39 eV wide at half its height in the cold, and 0.42 eV at 300 K. The two states' parabolas cross 1.6 eV up, which is the classical barrier to capture without light. Any error in HSE06's gap passes into these energies. Stiff modes rule the phonons' mean energy, so the Huang–Rhys factor is a lower bound. This isn't the light of a transition within Fe's own d or f shells, which wasn't calculated. This hybrid's light, as it's calculated here, wasn't checked against measurement.", "Where Fe has a partly filled d or f shell, its levels are less sure, since its starting structures and spins come from semilocal functionals, and a hybrid too can misplace such a shell. That near the conduction-band bottom, and at so high a charge, (−1/−2) may not lie in the gap at all, given the error of the correction for the cell's size.", "HSE06 often makes so wide a gap too narrow, by a few tenths of an eV or, in the widest, by over 2 eV, so levels may lie further from one edge or both than is given, and one just inside the true gap may be missed."], "on DD-RSH-CAM": ["Our DFT code then relaxed the perfect cell and ten of the defect's structures in DD-RSH-CAM, on the same lattice. The perfect cell's atoms hardly moved. The valence-band top and the gap of 4.02 eV are DD-RSH-CAM's by our DFT code for the crystal's own cell, whose atoms were relaxed likewise, but on a k-mesh and with its symmetry kept. That narrowed the gap by 0.01 eV. DD-RSH-CAM's share of exact exchange falls from 100% at short range to 15% at long range, which is the inverse of the crystal's electronic permittivity, and is half way between at 0.3 Å.", "At each structure's end our DFT code searched for a lower electronic state, with the net spin free. The atoms were held in that search, so it can miss a state that is lower only once they have moved. At a charge of +4 it found a state 1.96 eV lower, with a net moment of 4.0 μB, which isn't counted, since a carrier is in a band or a wide orbital there, which gains too much by exchange with itself in so small a cell. At a charge of −4 the state that counts is that search's, with opposed moments and no net spin, and lies 0.21 eV below the state with no net spin from which the search began, which is part of its gain on relaxing.", "With r²SCAN, VASP also relaxed the states that are stable or nearly so in a larger supercell, of 315 atoms whose images lie 13.3 Å apart, and corrected them likewise. That changed their energies by −0.05 eV at +2, −0.06 eV at +1, −0.06 eV at 0, −0.07 eV at −1 and +0.02 eV at −2. DD-RSH-CAM wasn't run in that cell, and its energies at those charges are given the same changes. Any other charge takes the change of the nearest one that was repeated.", "As the Fermi level rises through the gap, the defect's charge goes from +2 to +1, then 0, then −1. (+2/+1) lies 1.17 eV above the valence-band top and 2.84 eV below the conduction-band bottom. (+1/0) lies 2.64 eV above the valence-band top and 1.37 eV below the conduction-band bottom. (0/−1) lies 3.53 eV above the valence-band top and 0.49 eV below the conduction-band bottom.", "Counting from the valence-band top, the study from r²SCAN's energies, in HSE06's gap of 3.8 eV, has (+2/+1) at 0.42 eV; (+1/0) at 1.83 eV; (0/−1) at 2.82 eV; (−1/−2) at 3.49 eV.", "At a charge of +2, with four unpaired electrons and 81% of the atoms' spin on one Fe, it has 9 B at 2.03 to 2.45 Å and 2 C at 2.06 to 2.19 Å. At a charge of +1, with three unpaired electrons and 84% of the atoms' spin on one Fe, it has 9 B at 2.02 to 2.32 Å and 2 C at 2.06 to 2.20 Å. At a charge of 0, with two unpaired electrons and 81% of the atoms' spin on one Fe, it has 9 B at 1.96 to 2.12 Å and 2 C at 2.05 to 2.22 Å. At a charge of −1, with one unpaired electron and 68% of the atoms' spin on one Fe, it has 9 B at 1.93 to 2.10 Å and 2 C at 2.05 to 2.21 Å.", "The defect's own relaxation in DD-RSH-CAM gained 0.04 eV at +4, 0.04 eV at +3, 0.05 eV at +2, 0.10 eV at +1, 0.02 eV at 0, 0.02 eV at −1, 0.09 eV at −2, 0.14 eV at −3 and 0.28 eV at −4.", "At a charge of 0 the defect can capture a hole from the valence-band top, which frees 2.64 eV. The atoms then move, by 1.4 amu^½ Å in mass-weighted distance, and give 0.47 eV to phonons, so the emission peaks at 2.17 eV. Of that relaxation, 0.06 eV is the correction for the cell's size, mostly for the ions' polarisation beyond it. The motion and its forces are only those within the cell. By the forces that set off that motion, the phonons' mean energy is 64 meV, and so the Huang–Rhys factor is 7.3. That makes the band 0.41 eV wide at half its height in the cold, and 0.45 eV at 300 K. The two states' parabolas cross 2.5 eV up, which is the classical barrier to capture without light. Any error in DD-RSH-CAM's gap passes into these energies. Stiff modes rule the phonons' mean energy, so the Huang–Rhys factor is a lower bound. This isn't the light of a transition within Fe's own d or f shells, which wasn't calculated. This hybrid's light, as it's calculated here, wasn't checked against measurement.", "Where Fe has a partly filled d or f shell, its levels are less sure, since its starting structures and spins come from semilocal functionals, and a hybrid too can misplace such a shell."]}, "run_times": ["HSE06 single point, with a search for lower states, in our DFT code (120 atoms): 14 s on one H200.", "HSE06 relaxation, with a search for lower states, in our DFT code (120 atoms): 9 s on one H200.", "HSE06 band edges of the host in our DFT code (15 atoms): 17 s on 16 vCPUs (AMD EPYC).", "HSE06 relaxation of the host's own cell in our DFT code (15 atoms): 28 s on 8 vCPUs (AMD EPYC).", "HSE06 band edges of the host in our DFT code (15 atoms): 174 s on 8 vCPUs (Intel Xeon).", "HSE06 relaxation, with a search for lower states, in our DFT code, 10 runs (121 atoms): 319 to 1,944 s each on 8 vCPUs (AMD EPYC, Intel Xeon).", "DD-RSH-CAM single point, with a search for lower states, in our DFT code (120 atoms): 22 s on one H200.", "DD-RSH-CAM relaxation, with a search for lower states, in our DFT code (120 atoms): 11 s on one H200.", "DD-RSH-CAM band edges of the host in our DFT code (15 atoms): 22 s on 16 vCPUs (AMD EPYC).", "DD-RSH-CAM relaxation of the host's own cell in our DFT code (15 atoms): 44 s on 8 vCPUs (AMD EPYC).", "DD-RSH-CAM band edges of the host in our DFT code (15 atoms): 63 s on 8 vCPUs (AMD EPYC).", "DD-RSH-CAM relaxation, with a search for lower states, in our DFT code, 10 runs (121 atoms): 868 to 3,895 s each on 8 vCPUs (AMD EPYC, Intel Xeon).", "HSE06 single point, with a search for lower states, in our DFT code (121 atoms): 239 s on 8 vCPUs (AMD EPYC).", "DD-RSH-CAM single point, with a search for lower states, in our DFT code (121 atoms): 403 s on 8 vCPUs (AMD EPYC).", "HSE06 single point of a reference in our DFT code (1 atoms): 43 s on 8 vCPUs (AMD EPYC).", "r²SCAN single point, with a search for lower states, in our DFT code, 6 runs (120 to 121 atoms): 39 to 136 s each on 8 vCPUs (AMD EPYC, Intel Xeon).", "r²SCAN single point of a reference in our DFT code (1 atoms): 4 s on 8 vCPUs (AMD EPYC).", "G₀W₀ of the host in our DFT code (15 atoms): 28 s on 16 vCPUs (Intel Xeon).", "G₀W₀ of a doped supercell in our DFT code (121 atoms): 44 s on 16 vCPUs (AMD EPYC)."]}